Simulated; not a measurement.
{"formula": "LiSr2Al(CN2)4", "space_group": "C2/c", "property": "spin–orbit splittings at the band edges", "method": {"name": "r²SCAN with spin–orbit coupling", "program": "dft", "known_error": "In our tests on 11 semiconductors with no atom heavier than tellurium, r²SCAN's split-off energies were typically 5% under the measured ones (in Carrier and Wei, arXiv:cond-mat/0403409), while its gaps are usually too narrow, and its spin splittings have had only one test against measurement (Sakano et al., arXiv:1205.3005)."}, "notes": ["The bands, and so the gap, were made self-consistent with spin–orbit coupling, with no atom moved.", "The crystal has an inversion, which with time reversal keeps every level twofold, so no band's spins are split.", "Coordinates of k are in the reciprocal axes of the conventional cell.", "The remaining notes are on the crystal's structure and ground state.", "The gap in r²SCAN is typically 20 to 30% too narrow, by our tests."], "structure": {"cell": {"a": 7.242, "b": 19.869, "c": 7.246, "beta": 119.51}, "sites": [["Li", "4e", 0, 0.1315, 0.25], ["Sr", "4e", 0, 0.6262, 0.25], ["Sr", "4e", 0, 0.8745, 0.25], ["Al", "4e", 0, 0.3669, 0.25], ["C", "8f", 0.1253, 0.2511, 0.1241], ["C", "8f", 0.233, 0.4774, 0.4813], ["N", "8f", 0.1203, 0.3136, 0.1287], ["N", "8f", 0.134, 0.1907, 0.1157], ["N", "8f", 0.219, 0.4145, 0.4678], ["N", "8f", 0.2514, 0.4626, -0.0009]], "relaxed_in": "r²SCAN", "starting_structure": "a calculated one from the Materials Cloud three-dimensional crystals database, as copied in the data set Massive Atomic Diversity"}, "values": {"r²SCAN_gap_without_the_coupling_eV": 4.0, "r²SCAN_gap_with_the_coupling_eV": 4.0, "valence_top_at": "near k = (0.21, 0.01, 0.22)", "conduction_bottom_at": "Γ", "valence_spin_splitting_meV": 0, "valence_spin_splitting_coefficient_α_eV_Å": 0, "conduction_spin_splitting_meV": 0, "conduction_spin_splitting_coefficient_α_eV_Å": 0}, "ground_state": {"method": "r²SCAN", "program": "dft", "energy_above_hull_meV_per_atom": 7, "magnetic_order": "none"}, "notes_on_the_results": {"notes": ["Without the coupling, neither edge is a threefold level that lies clear of the other bands, so no split-off energy is given."]}, "run_times": {"this_property": ["r²SCAN+SOC single point with band energies (32 atoms, 24 k-points, with a search for the band edges over many further k-points): 40 s on 16 vCPUs (AMD EPYC)."]}}